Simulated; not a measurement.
{"series": "WCl6* → WCl5* + Cl*, on the clean faces of conductors", "what_changes": "the face", "about": "These values are gathered from the members' own records, and the series may have further members that aren't given here. A pair of members is compared in the methods that have both. The methods disagree on it if two put it in opposite orders, each by more than any stated margin, and it's otherwise too close to tell if one is within that margin. Signs are counted likewise. A percentage is null where the mean size is within the margin. Agreement between methods doesn't show that they're right.", "quantities": [{"quantity": "the reaction's energy, in eV", "methods_and_checks": ["Plane-wave PAW DFT. rev-vdW-DF2 made the structures and vibrations, from starts that learned potentials proposed, and r²SCAN+rVV10, optB88-vdW and RPBE are single points on those structures. optB88-vdW is close kin to rev-vdW-DF2, so their agreement shows little, and RPBE has no dispersion, so it binds large fragments too weakly. A star marks what is adsorbed. Each fragment is alone in its cell on a clean face, where a film that grows is crowded and rough. Energies are electronic, with no zero-point energy unless they say so. Against 9 binding energies of H, O and small molecules on Ru, Rh and Ir, derived from measurements, the mean absolute error was 0.33 eV (29% of the mean size) in rev-vdW-DF2, 0.49 (43%) in r²SCAN+rVV10, 0.33 (29%) in optB88-vdW and 0.29 (25%) in RPBE. In rev-vdW-DF2, all of them were too strong. RPBE's error is mostly that of NH₃ and two alkanes, which it binds too weakly or not at all. In rev-vdW-DF2, 7 differences between them of over 0.2 eV (0.61 on average) were 25% off, and 100% had the right sign. So rev-vdW-DF2 missed our pass mark (0.2 eV and 25%, with differences under 50% off and 85% right in sign). Trends between faces are barely tested. No measured case had a halogen, a precursor or a large ligand, or was on Mo or a compound. In all 26 whole reactions that were checked against tabulated enthalpies (of metal halides, carbonyls and RuO₄), all four methods put the way from the gaseous precursor to the film too far uphill, by a mean 1.6 to 1.9 eV a molecule (47% to 57% of the mean size). Their spread doesn't show this error, and how it's shared among the steps is unknown."], "members": [{"member": "W(110)", "note": "WCl6* is taken as it lands from the gas, with no full bond from its W to the slab. A form with one may be much lower, and may be the one in which it lands on another face.", "rev-vdW-DF2": -3.97, "r²SCAN+rVV10": -4.12, "optB88-vdW": -3.73, "RPBE": -3.22}, {"member": "tetragonal WSi₂(112)", "note": "WCl6* is taken as it lands from the gas, with no full bond from its W to the slab. A form with one may be much lower, and may be the one in which it lands on another face.", "rev-vdW-DF2": -1.6, "r²SCAN+rVV10": -1.64, "optB88-vdW": -1.46, "RPBE": -1.09}], "agreement": {"margin": 0.05, "all methods but RPBE": {"on_each_member's_sign": {"agree": 2, "disagree": 0}, "on_each_pair's_order": {"agree": 1, "disagree": 0}}, "all methods": {"on_each_member's_sign": {"agree": 2, "disagree": 0}, "on_each_pair's_order": {"agree": 1, "disagree": 0}}, "r²SCAN+rVV10 against rev-vdW-DF2": {"on_each_member's_sign": {"agree": 2, "disagree": 0}, "on_each_pair's_order": {"agree": 1, "disagree": 0}, "mean_difference": -0.095, "mean_absolute_difference_as_percent_of_the_mean_size": 3.4, "mean_absolute_difference_in_changes_between_members_as_percent_of_their_mean_size": 4.6}, "optB88-vdW against rev-vdW-DF2": {"on_each_member's_sign": {"agree": 2, "disagree": 0}, "on_each_pair's_order": {"agree": 1, "disagree": 0}, "mean_difference": 0.19, "mean_absolute_difference_as_percent_of_the_mean_size": 6.8, "mean_absolute_difference_in_changes_between_members_as_percent_of_their_mean_size": 4.2}, "RPBE against rev-vdW-DF2": {"on_each_member's_sign": {"agree": 2, "disagree": 0}, "on_each_pair's_order": {"agree": 1, "disagree": 0}, "mean_difference": 0.63, "mean_absolute_difference_as_percent_of_the_mean_size": 22.6, "mean_absolute_difference_in_changes_between_members_as_percent_of_their_mean_size": 10.1}}}, {"quantity": "the barrier, as the rise from the reactants to the highest of them, the top and the products, in eV", "methods_and_checks": ["Plane-wave PAW DFT. rev-vdW-DF2 made the structures and vibrations, from starts that learned potentials proposed, and r²SCAN+rVV10, optB88-vdW and RPBE are single points on those structures. optB88-vdW is close kin to rev-vdW-DF2, so their agreement shows little, and RPBE has no dispersion, so it binds large fragments too weakly. A star marks what is adsorbed. Each fragment is alone in its cell on a clean face, where a film that grows is crowded and rough. Energies are electronic, with no zero-point energy unless they say so. Against 15 barriers of small molecules on Ru, Rh, Ir and NiAl, derived from measurements (three are those of functionals that match molecular beams, one of them RPBE), the mean absolute error was 0.41 eV (46% of the mean size) in rev-vdW-DF2, 0.50 (55%) in r²SCAN+rVV10, 0.35 (39%) in optB88-vdW and 0.16 (18%) in RPBE. On average rev-vdW-DF2 put the 7 from the gas 0.56 eV (77%) too low, the 5 splittings on the surface 0.29 eV (31%) too low and the 3 recombinations 0.28 eV (22%) too high. In rev-vdW-DF2, 29 differences between them of over 0.2 eV (0.87 on average) were 58% off, and 86% had the right sign. So rev-vdW-DF2 missed our pass mark (0.2 eV and 25%, with differences under 50% off and 85% right in sign). RPBE met it. Trends between faces are barely tested. No measured case had a halogen, a precursor or a large ligand, or was on Mo or a silicide. In all 26 whole reactions that were checked against tabulated enthalpies (of metal halides, carbonyls and RuO₄), all four methods put the way from the gaseous precursor to the film too far uphill, by a mean 1.6 to 1.9 eV a molecule (47% to 57% of the mean size). Their spread doesn't show this error, and how it's shared among the steps is unknown."], "members": [{"member": "W(110)", "note": "WCl6* is taken as it lands from the gas, with no full bond from its W to the slab. A form with one may be much lower, and may be the one in which it lands on another face. On PET-MAD the molecule broke as it landed in 38 of 112 tries, so it probably also has a faster way to split than this one.", "rev-vdW-DF2": 0.14, "r²SCAN+rVV10": 0.13, "optB88-vdW": 0.11, "RPBE": 0.0}, {"member": "tetragonal WSi₂(112)", "note": "WCl6* is taken as it lands from the gas, with no full bond from its W to the slab. A form with one may be much lower, and may be the one in which it lands on another face. ", "rev-vdW-DF2": 0.03, "r²SCAN+rVV10": 0.01, "optB88-vdW": 0.02, "RPBE": 0.0}], "agreement": {"margin": 0.05, "all methods but RPBE": {"on_each_member's_sign": {"agree": 1, "disagree": 0, "too_close_to_tell": 1}, "on_each_pair's_order": {"agree": 1, "disagree": 0}}, "all methods": {"on_each_member's_sign": {"agree": 0, "disagree": 0, "too_close_to_tell": 2}, "on_each_pair's_order": {"agree": 0, "disagree": 0, "too_close_to_tell": 1}}, "r²SCAN+rVV10 against rev-vdW-DF2": {"on_each_member's_sign": {"agree": 1, "disagree": 0, "too_close_to_tell": 1}, "on_each_pair's_order": {"agree": 1, "disagree": 0}, "mean_difference": -0.015, "mean_absolute_difference_as_percent_of_the_mean_size": 17.6, "mean_absolute_difference_in_changes_between_members_as_percent_of_their_mean_size": 9.1}, "optB88-vdW against rev-vdW-DF2": {"on_each_member's_sign": {"agree": 1, "disagree": 0, "too_close_to_tell": 1}, "on_each_pair's_order": {"agree": 1, "disagree": 0}, "mean_difference": -0.02, "mean_absolute_difference_as_percent_of_the_mean_size": 23.5, "mean_absolute_difference_in_changes_between_members_as_percent_of_their_mean_size": 18.2}, "RPBE against rev-vdW-DF2": {"on_each_member's_sign": {"agree": 0, "disagree": 0, "too_close_to_tell": 2}, "on_each_pair's_order": {"agree": 0, "disagree": 0, "too_close_to_tell": 1}, "mean_difference": -0.085, "mean_absolute_difference_as_percent_of_the_mean_size": 100.0, "mean_absolute_difference_in_changes_between_members_as_percent_of_their_mean_size": 100.0}}}]}